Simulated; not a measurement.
{"formula": "MoMn2PtN", "space_group": "P4/mmm", "property": "altermagnetism and spin splitting", "method": {"name": "r²SCAN", "program": "The DFT code and BoltzTraP2 26.3.1", "known_error": "Its classing of a given order agreed with a second analysis for all 137 antiferromagnets in our tests, and r²SCAN overstated the largest splitting by 40% in the one metal that we set against photoemission (Yang et al., arXiv:2405.12575)."}, "notes": ["In the calculated order, spins are opposed in all of the Mn–Mn pairs at 2.81 Å and in none at 3.98 Å. The real crystal's pattern can be another.", "The remaining notes are on the crystal's structure and ground state.", "r²SCAN can give a metal moments that are too large, or that the real one lacks, and can choose the wrong order.", "r²SCAN's large moments on Mn made several metals' volumes over 5% too large in our tests."], "caution": "The crystal's structure or ground state is in some doubt; see the notes after the results.", "values": {"is_altermagnet": true, "largest_spin_moment_within_a_sphere_μB": 3.21, "wave_type": "d", "mean_splitting_in_the_top_1_eV_of_filled_states_eV": 0.274, "mean_splitting_in_the_bottom_1_eV_of_empty_states_eV": 0.31, "largest_splitting_in_those_filled_states_eV": 1.651, "largest_spin_polarisation_of_a_current_percent": null, "is_clearly_below_other_sorts_of_order": false, "best_other_order_less_best_altermagnet_meV_per_magnetic_atom": 0.5}, "structure": {"cell": {"a": 3.976, "c": 4.085}, "sites": [["Mo", "1a", 0, 0, 0], ["Mn", "2e", 0, 0.5, 0.5], ["Pt", "1c", 0.5, 0.5, 0], ["N", "1b", 0, 0, 0.5]], "relaxed_in": "r²SCAN", "starting_structure": "a calculated one from the Alexandria database"}, "ground_state": {"method": "r²SCAN", "program": "dft", "energy_above_hull_meV_per_atom": 139, "magnetic_order": "antiferromagnetic", "kind_of_order_is_decided_in_this_method": false}, "notes_on_the_results": {"notes": ["It is an altermagnet, of d-wave type. No translation or inversion takes one spin's atoms to the other's, but a fourfold rotation does. So the two spins' bands are split, with a sign that changes across two surfaces through Γ. Of the orders that were searched, the best that isn't an altermagnet lies within 4 meV per Mn of it, which is too close to rank. An order that alternates from cell to cell is no altermagnet. For each of the 5 distinct ways to double the cell, the one that is most like this order was also run, with no atom moved from this order's own relaxed structure. The lowest of those, which alternates across the (001) planes, lies within 4 meV per Mn of it, which is too close to rank. The energy that is given for the best other order counts the lowest of the doubled cells too.", "The splittings leave out spin–orbit coupling, and are between each band and the same band of the other spin at its k-point. A mean splitting is over a mesh of 1,009 k-points that is skewed to keep off the planes where symmetry allows no splitting. The largest splitting found in the top 1 eV of the filled states is 1.65 eV, between −0.46 and +1.19 eV from the Fermi level, at a point near k = (0.47, 0.05, 0.39). Bands are paired in order of energy, which understates a splitting where they cross. By BoltzTraP2, at 300 K and with one relaxation time for both spins, a current is polarised by 0% at most, which is less than the k-mesh resolves. Here k is in the reciprocal axes of the conventional cell.", "The remaining notes are on the crystal's structure and ground state.", "The magnetic order is undecided, since the lowest states are too close to rank with confidence.", "Against the structure on which the magnetic orders were first compared, the lowest one's relaxation strains the crystal by up to 2.0%."]}, "run_times": {"this_property": ["r²SCAN single point with band energies (5 atoms, 1,296 k-points, bands at 504 k-points, spin-polarised): 12 s on 16 vCPUs (Intel Xeon).", "BoltzTraP2, band interpolation and Boltzmann transport for one spin (5 atoms, 5 bands, 516 irreducible k-points): 4 s on 16 vCPUs (AMD EPYC).", "r²SCAN single point, 2 runs (spin-polarised): 16 s (5 atoms, 864 k-points) and 32 s (10 atoms, 432 k-points) on 4 vCPUs (AMD EPYC).", "r²SCAN single point, 4 runs (10 atoms, 432 k-points, spin-polarised): 9 to 28 s each on 16 vCPUs, summing to 76 s.", "Together these used 28 vCPU-minutes."]}}